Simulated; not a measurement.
{"formula": "Ba2LaF7", "space_group": "P2_1/c", "property": "band gap", "method": {"name": "HSE06, without phonons or spin–orbit coupling, but for the values that name the coupling", "program": "dft"}, "caution": "The crystal's structure or ground state is in some doubt; see the notes after the results.", "values": {"band_gap_eV": 8.79, "gap_type": "direct", "valence_top_at": "Γ", "conduction_bottom_at": "Γ", "least_direct_gap_eV": 8.79, "band_gap_with_spin_orbit_eV": 8.71}, "structure": {"cell": {"a": 5.538, "b": 13.332, "c": 8.917, "beta": 90.87}, "sites": [["Ba", "4e", 0.248, 0.0817, 0.3697], ["Ba", "4e", 0.2404, 0.7365, 0.3908], ["La", "4e", 0.2723, 0.0908, 0.8565], ["F", "4e", 0.0155, 0.2628, 0.3598], ["F", "4e", 0.0102, 0.093, 0.63], ["F", "4e", 0.248, 0.5708, 0.2349], ["F", "4e", 0.2506, 0.1596, 0.1033], ["F", "4e", 0.2829, 0.546, 0.5548], ["F", "4e", 0.5053, 0.0933, 0.6267], ["F", "4e", 0.499, 0.7578, 0.1421]], "relaxed_in": "r²SCAN", "starting_structure": "a guess, made by putting other elements into another crystal's structure, and relaxing or resizing it with learned potentials"}, "ground_state": {"method": "r²SCAN", "program": "dft", "energy_above_hull_meV_per_atom": 25, "band_gap_eV": 6.95, "magnetic_order": "none"}, "notes_on_the_results": {"notes": ["The gap with spin–orbit coupling is HSE06's, less the 0.08 eV that the coupling takes from the gap in r²SCAN on this structure.", "The remaining notes are on the crystal's structure and ground state.", "The crystal's relaxation moved far from the starting structure."], "on_the_method": {"known_error": "In our tests on 19 halides to which it gave over 6 eV, HSE06 was 2 eV narrower than the measured gap on average."}}, "run_times": {"this_property": ["HSE06 single point with band energies (40 atoms, 12 k-points, bands at 6 k-points): 32 s on 32 vCPUs (AMD EPYC).", "r²SCAN+SOC single point with band energies (40 atoms, 16 k-points, with a search for the band edges over many further k-points): 38 s on 16 vCPUs (AMD EPYC).", "Together these used 27 vCPU-minutes.", "Of these, the runs added for a study of the band edges with spin–orbit coupling (methods run: r²SCAN+SOC) used 10 vCPU-minutes.", "A calculation may also rest on runs that weren't added for it."]}}